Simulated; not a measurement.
{"formula": "MnFe2NiN", "space_group": "P4/mmm", "property": "electric field gradients and quadrupole couplings", "method": {"name": "r²SCAN", "program": "our DFT code", "known_error": "In our tests on 74 crystals, none a known magnet or with a U, 83 quadrupole couplings lay typically 10% from the measured ones, but small ones can be far off, and in four salts with nearly degenerate d orbitals Fe's Mössbauer splittings were mostly 1.6 to 3 times too large."}, "notes": ["The gradients are for atoms at rest. Vzz is the tensor's principal value of largest size. A coupling is the size of eQVzz/h, for the isotope's tabulated quadrupole moment Q (Stone, IAEA, INDC(NDS)-0833, 2021).", "The gradient at Ni is less sure than the known error says. In our repeats of gradients over 0.3 × 10²¹ V/m² that passed our other checks, our DFT code's and VASP's sizes differed by over a quarter at 17 of 48 sites of Ni and 12 of 44 of Ir, against 4% of all others.", "The gradients are those of the magnetic state, whose order, uneven filling of the orbitals or slight distortion can give a site a gradient or an asymmetry that the structure's symmetry forbids. Where it makes a site's atoms differ, the largest is given. An NQR line leaves out the hyperfine field of that order, which would split it.", "The remaining notes are on the crystal's structure and ground state.", "r²SCAN can give a metal moments that are too large, or that the real one lacks, and can choose the wrong order."], "caution": "Some of these results are doubtful; see the notes after them.", "values": {"sites": {"Mn": {"Vzz_1e21_V_per_m2": -4.95, "asymmetry": 0.0, "Vzz_axis": "along c (towards a neighbouring N)", "isotope": "55Mn", "quadrupole_coupling_size_MHz": 39.5, "highest_NQR_line_MHz": 11.9}, "Fe": {"Vzz_1e21_V_per_m2": -6.52, "asymmetry": 0.44}, "Ni": {"Vzz_1e21_V_per_m2": 0.06, "asymmetry": 0.0, "isotope": "61Ni", "quadrupole_coupling_size_MHz": 0.222, "highest_NQR_line_MHz": 0.111}, "N": {"Vzz_1e21_V_per_m2": 0.15, "asymmetry": 0.0, "isotope": "14N", "quadrupole_coupling_size_MHz": 0.075, "highest_NQR_line_MHz": 0.056}}}, "structure": {"cell": {"a": 3.764, "c": 3.919}, "sites": [["Mn", "1a", 0, 0, 0], ["Fe", "2e", 0, 0.5, 0.5], ["Ni", "1c", 0.5, 0.5, 0], ["N", "1b", 0, 0, 0.5]], "relaxed_in": "r²SCAN", "starting_structure": "a calculated one from the Alexandria database"}, "ground_state": {"method": "r²SCAN", "program": "our DFT code", "energy_above_hull_meV_per_atom": 134, "magnetic_order": "ferromagnetic"}, "notes_on_the_results": {"notes": ["By Löwdin's projections, Mn's d orbitals hold 5.66 electrons, and dxy + dx²−y² − (dxz + dyz)/2 − dz² is +0.13, with z along the axis of Vzz. These counts move charge from anions to cations, so they compare only between sites with like neighbours, and to about 0.03 electron. A positive imbalance makes Vzz more positive, but uneven p orbitals, which aren't counted, often outweigh it.", "At Fe, Ni and N, a coarser mesh of k-points may change the gradient by up to a quarter, or by 0.04 × 10²¹ V/m² where it is small."]}, "run_times": {"this_property": ["Our DFT code, r²SCAN single point with electric field gradients (5 atoms, 6,776 k-points, spin-polarised): 41 s on 16 vCPUs (AMD EPYC).", "Our DFT code, r²SCAN single point with electric field gradients (5 atoms, 3,168 k-points, spin-polarised): 87 s on 4 vCPUs (AMD EPYC).", "Our DFT code, r²SCAN single point (5 atoms, 1,568 k-points, spin-polarised): 48 s on 4 vCPUs (AMD EPYC).", "Together these used 20 vCPU-minutes."]}}